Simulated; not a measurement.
{"formula": "Rh2MoO6", "space_group": "P4_2/mnm", "property": "surface energy and work function", "of": {"face": "(1 0 0)", "termination": "3 O, with Rh2Mo at 0.91 Å beneath it as cut"}, "method": {"name": "r²SCAN on a slab", "program": "dft", "known_error": "In our r²SCAN tests, work functions were 0.2 eV too low on average and up to 0.7 (37 faces of 16 crystals), and five elements' mean surface energies within 21% of measurement; compounds' are untested."}, "notes": ["The surface stress is rough: in our test on one face of a metal, it went from 0.8 to 1.9 N/m with the mesh and the thickness.", "The cut breaks 9.6 Rh–O (1.98 Å) and 4.8 Mo–O (1.97 Å) bonds per nm², for the two new faces together.", "The slab is bare and stoichiometric. A learned potential (PET-OMat) chose its cut and starting positions, from which r²SCAN relaxed it. A reconstruction may have been missed, and no other thickness was tried."], "values": {"surface_energy_J_per_m2": 1.41, "work_function_eV": 5.98, "tensile_surface_stress_averaged_over_directions_N_per_m": 0.0, "outer_atoms_move_out_from_slab_middle_A": {"O": 0.06}}, "structure": {"cell": {"a": 4.61, "c": 9.07}, "sites": [["Rh", "4e", 0, 0, 0.3314], ["Mo", "2a", 0, 0, 0], ["O", "4f", 0.3019, 0.3019, 0], ["O", "8j", 0.3033, 0.3033, 0.3435]], "relaxed_in": "r²SCAN", "starting_structure": "a measured one from the Crystallography Open Database", "slab": {"atoms": 54, "thickness_A": 13.8, "surface_cell": {"a": 4.61, "b": 9.07, "gamma": 90.0}}}, "ground_state": {"method": "r²SCAN", "program": "dft", "energy_above_hull_meV_per_atom": 0, "magnetic_order": "none"}, "run_times": {"this_property": ["The learned potential PET-OMat, first guess at the structure, which DFT may not use (18 atoms): 11 s on 4 vCPUs (Intel Xeon).", "The learned potential PET-OMat, screening and relaxations of candidate slabs, 4 runs: from 98 s (at most 112 atoms, 1 face) to 5.2 min (at most 112 atoms, 12 faces) on 16 vCPUs, summing to 12 min.", "r²SCAN relaxation in a fixed cell, 5 runs (cell with vacuum): from 26 s (36 atoms, 64 k-points, 6 steps) to 6.4 min (72 atoms, 32 k-points, 10 steps) on 16 vCPUs, summing to 14 min.", "r²SCAN single point, 9 runs: from 16 s (18 atoms, 1,152 k-points) to 6.8 min (72 atoms, 72 k-points, cell with vacuum) on 16 vCPUs, summing to 15 min.", "Together these used 11 vCPU-hours.", "These runs were for 5 cuts of its faces together."]}}